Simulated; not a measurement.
{"formula": "Sr2PtAg2", "space_group": "Cmcm", "property": "plasma frequency and Fermi velocity", "method": {"name": "r²SCAN", "program": "The DFT code and BoltzTraP2 26.3.1", "known_error": "In our tests on 28 metals, its plasma frequencies missed the measured ones by 13% in the median and were mostly too high, most of all in the magnets Fe and FeSn, at 1.7 and 2.6 times the measured."}, "notes": ["BoltzTraP2 interpolated the bands from 144 irreducible k-points. The sums over the Fermi surface are at 300 K, without spin–orbit coupling. The plasma frequency is Drude's, unscreened. All electrons are taken to have one mean free path λ, which isn't calculated. Correlations that make electrons heavier are left out."], "values": {"plasma_frequency_eV": 4.0, "rms_fermi_velocity_1e5_m_per_s": 6.5, "resistivity_times_mean_free_path_1e-16_ohm_m2": 21.4, "lowest_plasma_frequency_eV": 3.2, "highest_plasma_frequency_eV": 5.08, "resistivity_times_mean_free_path_along_best_axis_1e-16_ohm_m2": 14.2, "resistivity_times_mean_free_path_along_worst_axis_1e-16_ohm_m2": 30.2}, "structure": {"cell": {"a": 4.414, "b": 14.557, "c": 8.308}, "sites": [["Sr", "8f", 0, 0.1332, 0.0109], ["Pt", "4c", 0, 0.6978, 0.25], ["Ag", "4c", 0, 0.3145, 0.25], ["Ag", "4c", 0, 0.5072, 0.25]], "relaxed_in": "r²SCAN", "starting_structure": "a calculated one from the Alexandria database"}, "ground_state": {"method": "r²SCAN", "program": "dft", "energy_above_hull_meV_per_atom": 47, "magnetic_order": "none"}, "notes_on_the_results": {"notes": ["The plasma frequency is 5.08 eV along b, 3.45 along c and 3.20 along a, with a root mean square of 4.00. On their own k-mesh, these sums have 0.39 states per eV and atom at the Fermi level.", "The resistivity times λ is 14.2 × 10⁻¹⁶ Ω m² along b, 27.5 along a and 30.2 along c, with a harmonic mean of 21.4."]}, "run_times": {"this_property": ["r²SCAN single point with band energies, 3 runs (10 atoms, 162 k-points): from 11 s (bands at 66 k-points) to 34 s (bands at 320 k-points) on 16 vCPUs (AMD EPYC), summing to 59 s.", "BoltzTraP2, band interpolation and Boltzmann transport, 2 runs (10 atoms, 5 bands): 7 s (144 irreducible k-points) and 8 s (66 irreducible k-points) on 4 vCPUs (AMD EPYC).", "Together these used 17 vCPU-minutes."]}}